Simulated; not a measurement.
{"material": "Pnma GeSe(100) on P6₃mc BeO(10-10)", "family": "junctions of semiconductors and insulators", "design": {"substrate": "BeO", "film": "GeSe", "fit": 1}, "method": "One abrupt interface between two stoichiometric slabs in vacuum, at 0 K, with the film strained to the substrate. Indices are on the axes of each space group's standard setting. Each crystal was relaxed beforehand in r²SCAN+rVV10 in VASP. The learned potential PET-MAD ranked its faces and endings, and with D3 chose the arrangement, and but for magnetic metals and some other magnets set the film's thinning and inner displacements and each slab's far face, which DFT holds as they are. r²SCAN+rVV10 in our DFT code (PAW, 480 eV, dipole correction) relaxed up to 6 Å on each side of the interface, and the same atoms of each slab alone, for up to three pairs of endings. The values are those of the pair with the highest work of separation less the cost of its two cuts, which is the potential's less what the bare slabs gain in DFT. Band edges are those of the unstrained bulk crystals in HSE06, plus any spin–orbit shift from r²SCAN in VASP, lined up by the atoms' potentials in each slab's middle, and followed to the interface along any field there.", "check_against_measurements": {"summary": "The valence offsets were compared with published measurements on 103 pairs, whatever face was measured, and the conduction offsets on 40, many of them derived from measured gaps. They were 0.91 and 0.93 eV off (root mean square). Half of the valence offsets were within 0.38 eV, but 19 missed by over 1 eV, and the worst by 3.9 eV. Sorted afterwards, those with a face that is said to be made neutral by a partly filled plane, or with a warning of a field, did no better than predicting no change, and those with a gap of over 6 eV were about 1.2 eV off. The work and the dipole are unchecked. About a fifth of the library was added after this comparison: most of its magnets, ordered alloys and semimetals, every crystal of over 24 atoms, and those with Pr, Nd or a noble gas.", "properties": {"valence offset": {"bar": "missed, with a mean error in a change of 0.92 eV, against a bar of 0.35 and 1.76 for predicting no change", "least_change_taken_as_resolved": "0.95 eV"}, "conduction offset": {"bar": "missed, with a mean error in a change of 0.70 eV, against a bar of 0.35 and 1.42 for predicting no change", "least_change_taken_as_resolved": "0.95 eV"}}}, "warnings": ["Nothing tests how far the two crystals would react in time, or whether this interface could be grown. Other faces, endings or oxygen contents can give very different values."], "caution": "Some of these results are doubtful; see the notes after them.", "substrate": {"formula": "BeO", "space_group": "P6_3mc", "lattice_lengths_A": [2.689, 2.689, 4.366], "face": "(10-10)", "cells_in_the_ending": 1, "outer_planes_before_relaxing": "BeO, BeO at 0.8 Å, BeO at 2.3 Å", "on_the_relaxed_bare_face": "each element's outermost atom lies at a depth of 0.0 Å for O and 0.2 Å for Be", "hse06_gap_eV": 9.59, "r2scan_rvv10_gap_without_spin_orbit_coupling_eV": 8.51, "spin_orbit_coupling_included": false, "bare_ionisation_energy_eV": 8.47, "bare_electron_affinity_eV": -1.12}, "film": {"formula": "GeSe", "space_group": "Pnma", "lattice_lengths_A": [10.904, 3.785, 4.571], "face": "(100)", "cells_in_the_ending": 1, "outer_planes_before_relaxing": "GeSe, GeSe at 2.6 Å", "on_the_relaxed_bare_face": "each element's outermost atom lies at a depth of 0.0 Å for Ge and 0.2 Å for Se", "note": "The lattice lengths are the unstrained crystal's, and the bare levels the strained film's.", "hse06_gap_eV": 1.33, "r2scan_rvv10_gap_without_spin_orbit_coupling_eV": 1.04, "spin_orbit_coupling_included": true, "bare_ionisation_energy_eV": 4.98, "bare_electron_affinity_eV": 3.65}, "fit": "4 cells of GeSe(100) on 6 of BeO(10-10), with [02-1] along [0001], in 70.4 Å² and 248 atoms; the film is strained by +3.8% and −2.0% in the plane and −0.4% along its normal", "values": {"valence_offset_eV": 3.37, "conduction_offset_eV": -4.89, "work_of_separation_J_per_m2": 0.4, "shortest_distance_across_A": 2.88, "interface_dipole_eV": -0.12, "alignment": "straddling (type I), with the lower conduction edge in GeSe and the higher valence edge in GeSe"}, "standard_errors": {}, "definitions": {"valence_offset_eV": "The film's valence edge less the substrate's.", "conduction_offset_eV": "The film's conduction edge less the substrate's.", "work_of_separation_J_per_m2": "The energy to part the interface into two relaxed slabs, with the film still strained.", "shortest_distance_across_A": "The shortest distance between an atom of the substrate and one of the film.", "interface_dipole_eV": "How far joining raises the film's levels against the substrate's, from where a common vacuum level puts them."}, "search": ["the learned potential PET-MAD, with D3's dispersion, relaxed 32 placings, and has a work of separation of 0.47 J/m² for this one", "BeO ends, before relaxing and in one cell of its face, in BeO, BeO at 0.8 Å, BeO at 2.3 Å", "GeSe ends, before relaxing and in one cell of its face, in GeSe, GeSe at 2.6 Å"], "other_endings": [], "bonding": "shortest distance across 2.88 Å (Ge–O, the film's atom first); contacts within 1.17 times their covalent radii and 0.7 Å of both atoms' shortest: none", "structure": {"cell_A": [[0.0, 8.732, 0.0], [-8.066, -4.366, 0.0], [0.0, 0.0, 56.0]], "symbols": "Be O Be O Be O Be O Be O Be O Be O Be O Be O Be O Be O Be O Be O Be O Be O Be O Be O Be O Be O Be O Be O Be O Be O Be O Be O Be O Be O Be O Be O Be O Be O Be O Be O Be O Be O Be O Be O Be O Be O Be O Be O Be O Be O Be O Be O Be O Be O Be O Be O Be O Be O Be O Be O Be O Be O Be O Be O Be O Be O Be O Be O Be O Be O Be O Be O Be O Be O Be O Be O Be O Be O Be O Be O Be O Be O Be O Be O Be O Be O Be O Be O Be O Be O Be O Ge Se Se Ge Ge Se Se Ge Ge Se Se Ge Ge Se Se Ge Ge Se Se Ge Ge Se Se Ge Ge Se Se Ge Ge Se Se Ge Ge Se Se Ge Ge Se Se Ge Ge Se Se Ge Ge Se Se Ge Ge Se Se Ge Ge Se Se Ge Ge Se Se Ge Ge Se Se Ge Ge Se Se Ge Ge Se Se Ge Ge Se Se Ge Ge Se Se Ge", "substrate_atoms": 168, "positions_from_the_learned_potential_A": [[-2.69, 4.23, 7.23], [-2.69, 2.74, 7.01], [-4.03, 2.2, 7.64], [-4.04, 0.54, 7.71], [-4.03, 4.35, 9.33], [-4.03, 2.72, 9.3], [-2.69, 2.19, 10.05], [-2.69, 0.54, 10.06], [-2.69, 4.37, 11.62], [-2.69, 2.72, 11.62], [-4.03, 2.18, 12.39], [-4.03, 0.53, 12.39], [-4.03, 4.37, 13.94], [-4.03, 2.72, 13.94], [-2.69, 2.18, 14.72], [-2.69, 0.53, 14.72], [-2.69, 4.37, 16.27], [-2.69, 2.72, 16.27], [-4.03, 2.18, 17.05], [-4.03, 0.53, 17.05], [-4.03, 4.38, 18.6], [-4.03, 2.72, 18.61], [-5.38, 2.17, 19.32], [-5.38, 0.54, 19.37], [-2.69, 4.38, 21.01], [-2.69, 2.73, 20.95], [-4.03, 2.04, 21.42], [-4.03, 0.56, 21.64], [-2.69, -0.14, 7.23], [-2.69, 7.11, 7.01], [-4.03, -2.17, 7.64], [-4.04, 4.9, 7.71], [-4.03, -0.02, 9.33], [-4.03, -1.64, 9.3], [-2.69, 6.56, 10.05], [-2.69, 4.9, 10.06], [-2.69, -0.0, 11.62], [-2.69, 7.08, 11.62], [-4.03, 6.55, 12.39], [-4.03, 4.9, 12.39], [-4.03, -0.0, 13.94], [-4.03, -1.65, 13.94], [-2.69, 6.55, 14.72], [-2.69, 4.9, 14.72], [-2.69, -0.0, 16.27], [-2.69, 7.08, 16.27], [-4.03, 6.55, 17.05], [-4.03, 4.9, 17.05], [-4.04, 0.01, 18.6], [-4.04, -1.65, 18.61], [-5.38, -2.2, 19.33], [-5.38, 4.9, 19.36], [-2.69, 0.01, 21.0], [-2.69, 7.09, 20.96], [-4.04, 6.42, 21.46], [-4.04, 4.93, 21.66], [-0.0, 4.23, 7.23], [-0.0, 2.74, 7.01], [-1.35, 2.2, 7.64], [-1.35, 0.54, 7.71], [-1.34, 4.35, 9.33], [-1.35, 2.72, 9.3], [-0.0, 2.19, 10.05], [-0.0, 0.54, 10.06], [-0.0, 4.37, 11.62], [-0.0, 2.72, 11.62], [-1.34, 2.18, 12.39], [-1.34, 0.53, 12.39], [-1.34, 4.37, 13.94], [-1.34, 2.72, 13.94], [-0.0, 2.18, 14.72], [-0.0, 0.53, 14.72], [-0.0, 4.37, 16.27], [-0.0, 2.72, 16.27], [-1.34, 2.18, 17.05], [-1.34, 0.53, 17.05], [-1.34, 4.38, 18.6], [-1.34, 2.72, 18.61], [-2.69, 2.17, 19.32], [-2.69, 0.54, 19.36], [-0.01, 4.38, 21.0], [-8.07, -1.64, 20.96], [-1.35, 2.06, 21.42], [-1.34, 0.57, 21.65], [-0.0, 8.59, 7.23], [-0.0, 7.11, 7.01], [-1.35, 6.56, 7.64], [-1.35, 4.9, 7.71], [-1.34, -0.02, 9.33], [-1.35, 7.09, 9.3], [-0.0, 6.56, 10.05], [-0.0, 4.9, 10.06], [-0.0, 8.73, 11.62], [-0.0, 7.08, 11.62], [-1.34, 6.55, 12.39], [-1.34, 4.9, 12.39], [-1.34, -0.0, 13.94], [-1.34, 7.08, 13.94], [-0.0, 6.55, 14.72], [-0.0, 4.9, 14.72], [-0.0, 8.73, 16.27], [-0.0, 7.08, 16.27], [-1.34, 6.55, 17.05], [-1.34, 4.9, 17.05], [-1.34, 0.01, 18.6], [-1.35, 7.09, 18.61], [-2.69, 6.53, 19.33], [-2.69, 4.91, 19.37], [-8.06, -4.35, 21.0], [-0.0, 7.09, 20.95], [-1.34, 6.41, 21.44], [-1.34, 4.93, 21.66], [-5.38, -0.14, 7.23], [-5.38, -1.62, 7.01], [-6.72, -2.17, 7.64], [-6.72, 4.9, 7.71], [-6.72, -0.02, 9.33], [-6.72, -1.64, 9.3], [-5.38, -2.17, 10.05], [-5.38, 4.9, 10.06], [-5.38, -0.0, 11.62], [-5.38, -1.65, 11.62], [-6.72, -2.18, 12.39], [-6.72, 4.9, 12.39], [-6.72, -0.0, 13.94], [-6.72, -1.65, 13.94], [-5.38, -2.18, 14.72], [-5.38, 4.9, 14.72], [-5.38, -0.0, 16.27], [-5.38, -1.65, 16.27], [-6.72, -2.18, 17.05], [-6.72, 4.9, 17.05], [-6.72, 0.01, 18.6], [-6.72, -1.65, 18.61], [-8.06, -2.2, 19.32], [-0.0, 0.54, 19.36], [-5.38, 0.01, 21.01], [-5.39, -1.64, 20.97], [-6.72, -2.32, 21.47], [-6.72, 4.92, 21.63], [-5.38, 4.23, 7.23], [-5.38, 2.74, 7.01], [-6.72, 2.2, 7.64], [-6.72, 0.54, 7.71], [-6.72, 4.35, 9.33], [-6.72, 2.72, 9.3], [-5.38, 2.19, 10.05], [-5.38, 0.54, 10.06], [-5.38, 4.37, 11.62], [-5.38, 2.72, 11.62], [-6.72, 2.18, 12.39], [-6.72, 0.53, 12.39], [-6.72, 4.37, 13.94], [-6.72, 2.72, 13.94], [-5.38, 2.18, 14.72], [-5.38, 0.53, 14.72], [-5.38, 4.37, 16.27], [-5.38, 2.72, 16.27], [-6.72, 2.18, 17.05], [-6.72, 0.53, 17.05], [-6.72, 4.38, 18.6], [-6.72, 2.72, 18.61], [-0.0, 6.53, 19.32], [-8.06, 0.54, 19.37], [-5.38, 4.38, 20.99], [-5.38, 2.72, 20.96], [-6.72, 2.05, 21.41], [-6.73, 0.56, 21.68], [-4.61, 0.93, 48.99], [-4.15, -1.58, 48.77], [-5.15, 1.15, 46.53], [-7.63, 0.37, 46.3], [-3.51, 0.41, 43.52], [-5.97, -0.37, 43.24], [-6.98, 2.36, 41.03], [-6.54, -0.14, 40.76], [-4.55, 1.02, 38.08], [-4.11, -1.48, 37.81], [-5.12, 1.24, 35.6], [-7.58, 0.47, 35.32], [-3.51, 0.41, 32.65], [-5.97, -0.37, 32.38], [-6.98, 2.36, 30.17], [-6.54, -0.14, 29.89], [-4.56, 1.03, 27.08], [-4.12, -1.49, 26.84], [-5.07, 1.25, 24.64], [-7.58, 0.5, 24.36], [-0.58, 7.48, 48.99], [-0.12, 4.97, 48.77], [-1.12, 7.7, 46.53], [-3.59, -1.81, 46.3], [-7.54, 2.59, 43.52], [-1.94, 6.18, 43.24], [-2.95, 0.17, 41.03], [-2.5, 6.4, 40.76], [-0.52, 7.57, 38.08], [-0.08, 5.07, 37.81], [-1.09, 7.79, 35.6], [-3.55, -1.71, 35.32], [-7.54, 2.59, 32.65], [-1.94, 6.18, 32.38], [-2.95, 0.17, 30.17], [-2.5, 6.4, 29.89], [-0.55, 7.53, 27.07], [-0.04, 5.04, 26.91], [-1.09, 7.76, 24.58], [-3.54, -1.77, 24.43], [-2.59, 4.21, 48.99], [-2.14, 1.7, 48.77], [-3.13, 4.42, 46.53], [-5.61, 3.64, 46.3], [-1.49, 3.68, 43.52], [-3.96, 2.9, 43.24], [-4.96, 5.63, 41.03], [-4.52, 3.13, 40.76], [-2.54, 4.29, 38.08], [-2.09, 1.79, 37.81], [-3.1, 4.52, 35.6], [-5.57, 3.74, 35.32], [-1.49, 3.68, 32.65], [-3.96, 2.9, 32.38], [-4.96, 5.63, 30.17], [-4.52, 3.13, 29.89], [-2.5, 4.27, 27.14], [-2.05, 1.76, 26.88], [-3.05, 4.49, 24.7], [-5.53, 3.77, 24.45], [-6.63, -2.34, 48.99], [-6.17, 3.88, 48.77], [-7.17, -2.13, 46.53], [-1.58, 1.46, 46.3], [-5.53, -2.87, 43.52], [-7.99, -3.65, 43.24], [-0.93, 3.45, 41.03], [-0.49, 0.95, 40.76], [-6.57, -2.26, 38.08], [-6.13, 3.98, 37.81], [-7.14, -2.03, 35.6], [-1.53, 1.56, 35.32], [-5.53, -2.87, 32.65], [-7.99, -3.65, 32.38], [-0.93, 3.45, 30.17], [-0.49, 0.95, 29.89], [-6.62, -2.24, 26.99], [-6.15, 3.98, 26.89], [-7.14, -2.03, 24.5], [-1.58, 1.52, 24.4]], "relaxed_positions_A": [[-2.69, 4.23, 7.23], [-2.69, 2.74, 7.01], [-4.03, 2.2, 7.64], [-4.04, 0.54, 7.71], [-4.03, 4.35, 9.33], [-4.03, 2.72, 9.3], [-2.69, 2.19, 10.05], [-2.69, 0.54, 10.06], [-2.69, 4.37, 11.62], [-2.69, 2.72, 11.62], [-4.03, 2.18, 12.39], [-4.03, 0.53, 12.39], [-4.03, 4.37, 13.94], [-4.03, 2.72, 13.94], [-2.69, 2.18, 14.72], [-2.69, 0.53, 14.72], [-2.69, 4.37, 16.27], [-2.69, 2.72, 16.27], [-4.03, 2.18, 17.05], [-4.03, 0.53, 17.05], [-4.03, 4.38, 18.61], [-4.03, 2.72, 18.61], [-5.38, 2.17, 19.34], [-5.38, 0.54, 19.37], [-2.69, 4.38, 21.03], [-2.69, 2.72, 20.96], [-4.03, 2.04, 21.46], [-4.02, 0.56, 21.64], [-2.69, -0.14, 7.23], [-2.69, 7.11, 7.01], [-4.03, -2.17, 7.64], [-4.04, 4.9, 7.71], [-4.03, -0.02, 9.33], [-4.03, -1.64, 9.3], [-2.69, 6.56, 10.05], [-2.69, 4.9, 10.06], [-2.69, -0.0, 11.62], [-2.69, 7.08, 11.62], [-4.03, 6.55, 12.39], [-4.03, 4.9, 12.39], [-4.03, -0.0, 13.94], [-4.03, -1.65, 13.94], [-2.69, 6.55, 14.72], [-2.69, 4.9, 14.72], [-2.69, -0.0, 16.27], [-2.69, 7.08, 16.27], [-4.03, 6.55, 17.05], [-4.03, 4.9, 17.05], [-4.03, 0.01, 18.61], [-4.04, -1.65, 18.61], [-5.38, -2.2, 19.36], [-5.38, 4.9, 19.36], [-2.69, 0.01, 21.01], [-2.69, 7.08, 20.97], [-4.04, 6.43, 21.52], [-4.04, 4.93, 21.66], [-0.0, 4.23, 7.23], [-0.0, 2.74, 7.01], [-1.35, 2.2, 7.64], [-1.35, 0.54, 7.71], [-1.34, 4.35, 9.33], [-1.35, 2.72, 9.3], [-0.0, 2.19, 10.05], [0.0, 0.54, 10.06], [0.0, 4.37, 11.62], [0.0, 2.72, 11.62], [-1.34, 2.18, 12.39], [-1.34, 0.53, 12.39], [-1.34, 4.37, 13.94], [-1.34, 2.72, 13.94], [0.0, 2.18, 14.72], [0.0, 0.53, 14.72], [0.0, 4.37, 16.27], [0.0, 2.72, 16.27], [-1.34, 2.18, 17.05], [-1.34, 0.53, 17.05], [-1.34, 4.38, 18.62], [-1.34, 2.72, 18.61], [-2.69, 2.17, 19.34], [-2.69, 0.54, 19.36], [-0.0, 4.38, 21.02], [-8.07, -1.64, 20.98], [-1.35, 2.06, 21.47], [-1.34, 0.56, 21.63], [-0.0, 8.59, 7.23], [-0.0, 7.11, 7.01], [-1.35, 6.56, 7.64], [-1.35, 4.9, 7.71], [-1.34, -0.02, 9.33], [-1.35, 7.09, 9.3], [-0.0, 6.56, 10.05], [0.0, 4.9, 10.06], [0.0, 8.73, 11.62], [0.0, 7.08, 11.62], [-1.34, 6.55, 12.39], [-1.34, 4.9, 12.39], [-1.34, -0.0, 13.94], [-1.34, 7.08, 13.94], [0.0, 6.55, 14.72], [0.0, 4.9, 14.72], [0.0, 8.73, 16.27], [0.0, 7.08, 16.27], [-1.34, 6.55, 17.05], [-1.34, 4.9, 17.05], [-1.34, 0.01, 18.61], [-1.35, 7.08, 18.61], [-2.69, 6.53, 19.35], [-2.69, 4.9, 19.37], [-8.06, -4.35, 21.01], [0.0, 7.08, 20.96], [-1.34, 6.42, 21.48], [-1.34, 4.93, 21.66], [-5.38, -0.14, 7.23], [-5.38, -1.62, 7.01], [-6.72, -2.17, 7.64], [-6.72, 4.9, 7.71], [-6.72, -0.02, 9.33], [-6.72, -1.64, 9.3], [-5.38, -2.17, 10.05], [-5.38, 4.9, 10.06], [-5.38, -0.0, 11.62], [-5.38, -1.65, 11.62], [-6.72, -2.18, 12.39], [-6.72, 4.9, 12.39], [-6.72, -0.0, 13.94], [-6.72, -1.65, 13.94], [-5.38, -2.18, 14.72], [-5.38, 4.9, 14.72], [-5.38, -0.0, 16.27], [-5.38, -1.65, 16.27], [-6.72, -2.18, 17.05], [-6.72, 4.9, 17.05], [-6.72, 0.01, 18.61], [-6.72, -1.65, 18.61], [-8.06, -2.2, 19.35], [0.0, 0.54, 19.36], [-5.37, 0.0, 21.03], [-5.38, -1.65, 20.98], [-6.73, -2.31, 21.53], [-6.72, 4.92, 21.63], [-5.38, 4.23, 7.23], [-5.38, 2.74, 7.01], [-6.72, 2.2, 7.64], [-6.72, 0.54, 7.71], [-6.72, 4.35, 9.33], [-6.72, 2.72, 9.3], [-5.38, 2.19, 10.05], [-5.38, 0.54, 10.06], [-5.38, 4.37, 11.62], [-5.38, 2.72, 11.62], [-6.72, 2.18, 12.39], [-6.72, 0.53, 12.39], [-6.72, 4.37, 13.94], [-6.72, 2.72, 13.94], [-5.38, 2.18, 14.72], [-5.38, 0.53, 14.72], [-5.38, 4.37, 16.27], [-5.38, 2.72, 16.27], [-6.72, 2.18, 17.05], [-6.72, 0.53, 17.05], [-6.72, 4.38, 18.61], [-6.72, 2.72, 18.61], [-0.0, 6.53, 19.34], [-8.06, 0.54, 19.37], [-5.38, 4.39, 21.01], [-5.37, 2.72, 20.96], [-6.72, 2.06, 21.45], [-6.72, 0.57, 21.67], [-4.58, 0.98, 48.92], [-4.12, -1.53, 48.7], [-5.12, 1.19, 46.46], [-7.59, 0.41, 46.24], [-3.48, 0.45, 43.45], [-5.94, -0.33, 43.18], [-6.95, 2.4, 40.97], [-6.5, -0.1, 40.69], [-4.52, 1.06, 38.02], [-4.08, -1.44, 37.74], [-5.09, 1.29, 35.53], [-7.55, 0.51, 35.26], [-3.48, 0.45, 32.59], [-5.94, -0.33, 32.31], [-6.95, 2.4, 30.1], [-6.5, -0.1, 29.82], [-4.53, 1.02, 27.13], [-4.14, -1.5, 26.83], [-5.08, 1.25, 24.67], [-7.58, 0.54, 24.42], [-0.54, 7.52, 48.92], [-0.09, 5.02, 48.7], [-1.08, 7.74, 46.46], [-3.56, -1.77, 46.24], [-7.51, 2.63, 43.45], [-1.91, 6.22, 43.18], [-2.91, 0.21, 40.97], [-2.47, 6.45, 40.69], [-0.49, 7.61, 38.02], [-0.04, 5.11, 37.74], [-1.05, 7.84, 35.53], [-3.52, -1.67, 35.26], [-7.51, 2.63, 32.59], [-1.91, 6.22, 32.31], [-2.91, 0.21, 30.1], [-2.47, 6.45, 29.82], [-0.58, 7.54, 27.07], [-0.05, 5.06, 26.93], [-1.14, 7.77, 24.54], [-3.58, -1.77, 24.4], [-2.56, 4.25, 48.92], [-2.1, 1.74, 48.7], [-3.1, 4.46, 46.46], [-5.58, 3.69, 46.24], [-1.46, 3.72, 43.45], [-3.92, 2.95, 43.18], [-4.93, 5.67, 40.97], [-4.49, 3.17, 40.69], [-2.5, 4.33, 38.02], [-2.06, 1.84, 37.74], [-3.07, 4.56, 35.53], [-5.53, 3.79, 35.26], [-1.46, 3.72, 32.59], [-3.92, 2.95, 32.31], [-4.93, 5.67, 30.1], [-4.49, 3.17, 29.82], [-2.5, 4.26, 27.19], [-2.03, 1.76, 26.88], [-3.08, 4.49, 24.72], [-5.55, 3.78, 24.46], [-6.59, -2.3, 48.92], [-6.14, 3.92, 48.7], [-7.13, -2.08, 46.46], [-1.54, 1.5, 46.24], [-5.49, -2.83, 43.45], [-7.96, -3.6, 43.18], [-0.9, 3.49, 40.97], [-0.45, 0.99, 40.69], [-6.54, -2.21, 38.02], [-6.09, 4.02, 37.74], [-7.1, -1.99, 35.53], [-1.5, 1.6, 35.26], [-5.49, -2.83, 32.59], [-7.96, -3.6, 32.31], [-0.9, 3.49, 30.1], [-0.45, 0.99, 29.82], [-6.63, -2.23, 27.0], [-6.19, 3.99, 26.9], [-7.16, -2.01, 24.47], [-1.59, 1.55, 24.38]], "largest_force_eV_per_A": 0.061}, "notes_on_the_results": {"warnings": ["The calculated cell of GeSe differs in shape from its measured one by over 5%, so the fit and the strains may not be the real crystal's."]}, "run_times": ["structure search with the learned potential PET-MAD and D3 (248 atoms): 699 s on 16 vCPUs (AMD EPYC).", "r²SCAN+rVV10 potentials and edges of a bulk crystal in our DFT code, 2 runs (4 to 8 atoms): 3 to 7 s each on 16 vCPUs (AMD EPYC).", "HSE06 band edges of a bulk crystal in our DFT code, 2 runs (4 to 8 atoms): 4 to 10 s each on 16 vCPUs (AMD EPYC).", "r²SCAN+rVV10 relaxation of a slab in our DFT code, 3 runs (80 to 248 atoms): 58 to 646 s each on 16 vCPUs (AMD EPYC, Intel Xeon).", "r²SCAN+rVV10 single point of a slab in our DFT code (248 atoms): 516 s on 60 vCPUs (AMD EPYC).", "r²SCAN+rVV10 single point of a slab in our DFT code, 2 runs (80 to 168 atoms): 97 to 126 s each on 16 vCPUs (AMD EPYC)."]}